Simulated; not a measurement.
{"formula": "CaPtInGa", "space_group": "C2/m", "property": "optical response and colour of a metal", "method": {"name": "r²SCAN", "program": "dft", "known_error": "In our tests on 21 metals, its reflectance near 633 nm missed the measured one by 4 percentage points in the median, but by 19 to 28 in copper, TiN and AuAl₂, and in an earlier test by 38 in VN."}, "notes": ["The spectrum is that of independent particles, without local fields or spin–orbit coupling. The free electrons' damping isn't calculated, but taken as 0.1 eV. The transitions between bands are smeared by 0.1 eV, and their lifetimes, which would smooth peaks and dips, are left out.", "A reflectance is a flat surface's at normal incidence, and the colour is that of its mirror reflection in daylight. They and ε are means over polarisations. The film is free-standing and has that mean ε, and the sunlight is AM1.5G. The sphere is far smaller than the wavelength, and a value for a range is a mean over photon energy.", "The lowest plasmon is taken as the first energy at which ε₁ rises through zero with an ε₂ under 2, or under 5 if that zero is sharp. The strongest peak of energy loss can lie far higher. Over 8 eV ε₁ often grazes zero, so the plasmon can be many eV wide, and another zero could have counted. Its energy hasn't been tested against measurement."], "structure": {"cell": {"a": 10.39, "b": 4.319, "c": 7.455, "beta": 91.37}, "sites": [["Ca", "4i", 0.0694, 0, 0.2733], ["Pt", "4i", 0.2131, 0, 0.7262], ["In", "4i", 0.3556, 0, 0.0503], ["Ga", "4i", 0.3532, 0, 0.4437]], "relaxed_in": "r²SCAN", "starting_structure": "a calculated one from the Open Quantum Materials Database"}, "values": {"unscreened_plasma_energy_of_free_electrons_eV": 4.79, "least_unscreened_plasma_energy_over_polarisations_eV": 3.92, "polarisation_of_plasmon_and_onset": "in the direction in which the crystal conducts best", "lowest_plasmon_eV": 12.69, "interband_onset_eV": null, "reflectance_percent": {"450 nm": 52, "550 nm": 51, "633 nm": 55, "650 nm": 56}, "permittivity_at_633_nm": {"ε1": -2.5, "ε2": 16}, "interband_ε2": {"0.5 eV": 50, "0.75 eV": 26, "1 eV": 25, "1.25 eV": 24, "1.5 eV": 20, "2 eV": 16, "3 eV": 12, "5 eV": 5.1}, "plasmonic_quality_−ε1/ε2_at_633_nm": 0.16, "colour_CIELAB": {"L*": 77, "a*": 3, "b*": 0, "C*": 3}, "sunlight_absorbed_by_an_opaque_piece_percent": 40, "daylight_through_a_10_nm_film_percent": 29, "width_of_hyperbolic_range_eV": 0.0, "absorption_of_a_small_sphere_in_water_um2_per_um3": {"400 to 700 nm": 18, "700 to 1350 nm": 6.1}, "mean_interband_ε2_from_800_to_2500_nm": 26}, "ground_state": {"method": "r²SCAN", "program": "dft", "energy_above_hull_meV_per_atom": 0, "magnetic_order": "none"}, "notes_on_the_results": {"notes": ["The free electrons' plasma energy is 4.79 eV (5.3 along b, 5.1 nearly perpendicular to the ab plane and 3.9 at 4° from a). The plasmon is given for light polarised in the direction in which the crystal conducts best. With the transitions between bands, the lowest plasmon lies at 12.69 eV, where that polarisation's ε₁ rises through zero and ε₂, with the free electrons' part, is 0.73.", "For light polarised in the direction in which the crystal conducts best, the ε₂ of the transitions between bands is already over 1 at 0.3 eV, the lowest energy that is looked at, so no onset is given. A clear window, in which it stays under 1 just above the plasmon, is looked for only where the plasmon lies under 5 eV.", "At 633 nm, by axis, ε is −6.5 + 13i along b, −3.9 + 16i nearly perpendicular to the ab plane and 2.8 + 20i at 3° from a. Depending on the polarisation, the reflectance runs from 52 to 59%, a contrast of 7 points.", "The absorption of a small sphere of it in water has no strong, clear peak between 0.5 and 5 eV, but rises to 88 μm² per μm³ by 5 eV. The sphere's plasmon needs ε₁ near −3.5 and a small ε₂.", "From 1.29 eV to 2.33 eV, ε₁ is negative for one polarisation and positive for another, and that is the widest of several such stretches. But to count as hyperbolic it has to be larger in size than ε₂ in both, and no such range is 0.05 eV wide. Within that stretch it comes nearest at 1.68 eV, where ε is −11 + 20i along b and 5.0 + 19i at 6° from a."]}, "run_times": {"this_property": ["r²SCAN single point with independent-particle optics (8 atoms, 360 k-points, 68 empty bands, k·p interpolation between the k-points): 77 min on 4 vCPUs (AMD EPYC)."]}}